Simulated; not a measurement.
{"formula": "Ti5Fe4Ir", "space_group": "P4/mmm", "property": "optical response and colour of a metal", "method": {"name": "r²SCAN", "program": "dft", "known_error": "In our tests on 21 metals, its reflectance near 633 nm missed the measured one by 4 percentage points in the median, but by 19 to 28 in copper, TiN and AuAl₂, and in an earlier test by 38 in VN."}, "notes": ["The spectrum is that of independent particles, without local fields or spin–orbit coupling. The free electrons' damping isn't calculated, but taken as 0.1 eV. The transitions between bands are smeared by 0.1 eV, and their lifetimes, which would smooth peaks and dips, are left out.", "A reflectance is a flat surface's at normal incidence, and the colour is that of its mirror reflection in daylight. They and ε are means over polarisations. The film is free-standing and has that mean ε, and the sunlight is AM1.5G. The sphere is far smaller than the wavelength, and a value for a range is a mean over photon energy. The dip is the lowest clear local minimum from 390 to 750 nm, and its place is only rough.", "These are the figures of the magnetic order that is given, and can change much with that order. The plasma energy and colour can be far off if the moments are false.", "The lowest plasmon is taken as the first energy at which ε₁ rises through zero with an ε₂ under 2, or under 5 if that zero is sharp. The strongest peak of energy loss can lie far higher. Over 8 eV ε₁ often grazes zero, so the plasmon can be many eV wide, and another zero could have counted. Its energy hasn't been tested against measurement.", "The remaining notes are on the crystal's structure and ground state.", "r²SCAN puts the magnetic metals Cr, Fe and Co too low in energy beside many of their compounds, so one that has been made can seem unstable, most of all where that element is among its competing phases.", "r²SCAN can give a metal moments that are too large, or that the real one lacks, and can choose the wrong order."], "caution": "The crystal's structure or ground state is in some doubt; see the notes after the results.", "values": {"unscreened_plasma_energy_of_free_electrons_eV": 4.25, "least_unscreened_plasma_energy_over_polarisations_eV": 3.97, "polarisation_of_plasmon_and_onset": "none, as they are those of the mean ε", "lowest_plasmon_eV": 14.9, "interband_onset_eV": null, "reflectance_percent": {"450 nm": 48, "550 nm": 50, "633 nm": 53, "650 nm": 53}, "permittivity_at_633_nm": {"ε1": 3.9, "ε2": 22}, "dip_in_reflectance": {"wavelength_nm": 480, "reflectance_percent": 47}, "interband_ε2": {"0.5 eV": 60, "0.75 eV": 36, "1 eV": 29, "1.25 eV": 28, "1.5 eV": 27, "2 eV": 22, "3 eV": 20, "5 eV": 10}, "colour_CIELAB": {"L*": 76, "a*": 2, "b*": 2, "C*": 3}, "sunlight_absorbed_by_an_opaque_piece_percent": 44, "daylight_through_a_10_nm_film_percent": 23, "width_of_hyperbolic_range_eV": 0.0, "absorption_of_a_small_sphere_in_water_um2_per_um3": {"400 to 700 nm": 11, "700 to 1350 nm": 4.9}, "mean_interband_ε2_from_800_to_2500_nm": 34}, "structure": {"cell": {"a": 3.003, "c": 15.196}, "sites": [["Ti", "1a", 0, 0, 0], ["Ti", "2g", 0, 0, 0.1976], ["Ti", "2g", 0, 0, 0.3917], ["Fe", "2h", 0.5, 0.5, 0.0992], ["Fe", "2h", 0.5, 0.5, 0.2989], ["Ir", "1d", 0.5, 0.5, 0.5]], "relaxed_in": "r²SCAN", "starting_structure": "a calculated one from the Alexandria database"}, "ground_state": {"method": "r²SCAN", "program": "dft", "energy_above_hull_meV_per_atom": 19, "magnetic_order": "ferrimagnetic", "kind_of_order_is_decided_in_this_method": false}, "notes_on_the_results": {"notes": ["The free electrons' plasma energy is 4.25 eV (4.4 across c and 4.0 along c). The mean ε₁ first rises through zero at 1.05 eV, but with an ε₂ of 30 that is too damped to count as a plasmon. The lowest zero that is sharp, or has little loss, is the plasmon at 14.90 eV.", "Up to 8 eV, the mean ε₂ of the transitions between bands has a local peak of 25 at 3.4 eV. It is already over 1 at 0.3 eV, the lowest energy that is looked at, so no onset is given. A clear window, in which it stays under 1 just above the plasmon, is looked for only where the plasmon lies under 5 eV.", "The absorption of a small sphere of it in water has no strong, clear peak between 0.5 and 5 eV, but rises to 46 μm² per μm³ by 5 eV. The sphere's plasmon needs ε₁ near −3.5 and a small ε₂.", "From 3.65 eV to 3.76 eV, ε₁ is negative for one polarisation and positive for another. But to count as hyperbolic it has to be larger in size than ε₂ in both, and no such range is 0.05 eV wide. Within that stretch it comes nearest at 3.69 eV, where ε is −0.65 + 24i across c and 0.60 + 23i along c.", "The remaining notes are on the crystal's structure and ground state.", "The magnetic order is undecided, since the lowest states are too close to rank with confidence."]}, "run_times": {"this_property": ["r²SCAN single point with independent-particle optics (10 atoms, 676 k-points, 338-point k-mesh for the optics, 168 bands, k·p interpolation between the k-points, spin-polarised): 72 s on 16 vCPUs (AMD EPYC)."]}}